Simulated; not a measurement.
{"formula": "MoO2", "space_group": "P2_1/c", "property": "relaxed structure and ground state", "method": {"name": "SCAN", "program": "VASP 6.6.1", "in_general": "The crystal is relaxed with density functional theory in VASP, a plane-wave PAW code, using SCAN, a meta-GGA functional, with spin. DFT starts from a learned potential's guess (PET-MAD or PET-OMat) where that lies near the starting structure, and from the starting structure too where the guess goes far. A few collinear magnetic orders are tried wherever a moment survives, and the relaxation keeps the starting symmetry unless such an order lowers it. All this is at 0 K, for perfectly ordered crystals, without zero-point energy, spin–orbit coupling, a Hubbard U or long-range dispersion forces. VASP gives the energies, forces and stresses, and our own optimiser moves the atoms and the cell, with the stress corrected for the finite cutoff."}, "structure": {"cell": {"a": 5.53, "b": 4.868, "c": 5.632, "beta": 120.15}, "sites": [["Mo", "4e", 0.2297, 0.0081, 0.2129], ["O", "4e", 0.1127, 0.7168, 0.3768], ["O", "4e", 0.3898, 0.1967, 0.592]], "relaxed_in": "SCAN", "starting_structure": "a calculated one from the Materials Project", "before_relaxation": {"space_group": "P2_1/c", "cell": {"a": 5.541, "b": 4.869, "c": 5.641, "beta": 120.18}, "sites": [["Mo", "4e", 0.2299, 0.0078, 0.2132], ["O", "4e", 0.1118, 0.719, 0.3777], ["O", "4e", 0.3906, 0.1979, 0.5917]]}}, "values": {"volume_Å3_per_atom": 10.93, "density_g_per_cm3": 6.48, "formation_energy_eV_per_atom": -2.115, "band_gap_eV": 0.0, "magnetic_order": "none"}, "notes_on_the_results": {"notes": ["Relaxed MoO₂: space group P2_1/c, 12 atoms in the primitive cell, 10.93 Å³ per atom, 6.48 g/cm³", "Neighbours: Mo has 6 O at 1.97 to 2.07 Å and 1 Mo at 2.47 Å [MoO₆ octahedron, angles 83 to 103°]. O1 has 3 Mo (1 at 1.97, 1 at 1.98 and 1 at 1.99 Å). O2 has 3 Mo (1 at 1.98 and 2 at 2.07 Å).", "Formation energy: −2.115 eV per atom, from bcc Mo (space group Im-3m) and O₂ molecules.", "Magnetism: no moments. No lower state came from starting with parallel or opposed spins.", "Band gap (SCAN): none, so it is a metal. Its electrons could fill whole bands, but these overlap the next by at least 0.89 eV. The density of states at the Fermi level, averaged over about 0.1 eV, is 0.16 per eV per atom."]}, "run_times": {"this_calculation": ["VASP, SCAN single point, 6 runs (12 atoms, light settings): from 1.9 min (96 k-points) to 8.4 min (96 k-points, spin-polarised) on 4 vCPUs, summing to 26 min.", "VASP, SCAN single point, 4 runs: from 85 s (12 atoms, 96 k-points, spin-polarised, light settings) to 14 min (24 atoms, 48 k-points, spin-polarised, light settings) on 16 vCPUs, summing to 23 min.", "The learned potential PET-OMat, finite-difference Hessian to precondition DFT's relaxation, 2 runs (12 atoms): 8 to 13 s each on 4 vCPUs (AMD EPYC).", "VASP, SCAN relaxation, 2 runs (12 atoms, 6 steps): 5.5 min (144 k-points) and 12 min (336 k-points) on 16 vCPUs (AMD EPYC).", "VASP, SCAN single point with band energies (12 atoms, 320 k-points, bands at 281 k-points): 10 min on 16 vCPUs (AMD EPYC).", "Together these used 15 vCPU-hours."]}}